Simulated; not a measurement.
{"formula": "C2H6N8O4", "space_group": "P-1", "property": "band gap", "method": {"name": "HSE06, without phonons or spin–orbit coupling, but for the values that name the coupling", "program": "dft", "known_error": ""}, "notes": ["Coordinates of k are in the reciprocal axes of the conventional cell."], "structure": {"cell": {"a": 6.451, "b": 7.192, "c": 9.619, "alpha": 110.96, "beta": 95.98, "gamma": 105.98}, "sites": [["C", "2i", 0.067, 0.4278, 0.2891], ["C", "2i", 0.2986, 0.8305, 0.0683], ["H", "2i", 0.0805, 0.1501, 0.3288], ["H", "2i", 0.2004, 0.7397, 0.4169], ["H", "2i", 0.2083, 0.7581, 0.1355], ["H", "2i", 0.2709, 0.5804, 0.5029], ["H", "2i", 0.3561, 1.0019, 0.1239], ["H", "2i", 0.4355, 0.7715, 0.046], ["O", "2i", 0.1706, -0.0004, 0.4152], ["O", "2i", 0.3797, 0.0669, 0.6314], ["O", "2i", 0.4515, 0.6601, 0.713], ["O", "2i", 0.4904, 0.4526, 0.8237], ["N", "2i", 0.0219, 0.2204, 0.2634], ["N", "2i", 0.0434, 0.5637, 0.8332], ["N", "2i", 0.1164, 0.9011, 0.8719], ["N", "2i", 0.1491, 0.7664, 0.9232], ["N", "2i", 0.1957, 0.5945, 0.411], ["N", "2i", 0.2873, 0.1265, 0.5469], ["N", "2i", 0.2968, 0.3263, 0.574], ["N", "2i", 0.4223, 0.4814, 0.7135]], "relaxed_in": "r²SCAN+rVV10", "starting_structure": "a measured one from the Crystallography Open Database"}, "values": {"band_gap_eV": 3.86, "gap_type": "indirect", "valence_top_at": "zone-boundary point k = (0.5, 0, −0.5)", "conduction_bottom_at": "zone-boundary point k = (0.5, −0.5, 0.5)", "least_direct_gap_eV": 3.89, "least_direct_gap_at": "zone-boundary point k = (0.5, −0.5, 0.5)", "band_gap_with_spin_orbit_eV": 3.86}, "ground_state": {"method": "r²SCAN+rVV10", "program": "dft", "energy_above_hull_meV_per_atom": 570, "band_gap_eV": 2.87, "magnetic_order": "none"}, "notes_on_the_results": {"notes": ["Spin–orbit coupling doesn't change the gap in r²SCAN on this structure, and so is taken not to change HSE06's.", "The remaining notes are on the crystal's structure and ground state.", "Its volume ends 5% smaller than in the measured structure from which it began. The calculation leaves out thermal and zero-point expansion.", "Another structure of this formula, in space group C2/m, made of separate C₂O₂N₈ and H₃O groups, lies 130 meV per atom below the crystal."]}, "run_times": {"this_property": ["HSE06 single point with band energies (40 atoms, 24 k-points, bands at 5 k-points): 47 s on 16 vCPUs (Intel Xeon).", "r²SCAN single point, 2 runs (40 atoms): 4 s (24 k-points) and 19 s (120 k-points) on 16 vCPUs.", "r²SCAN single point with band energies, 2 runs (40 atoms, 24 k-points): 6 s (bands at 44 k-points) and 10 s (bands at 114 k-points) on 16 vCPUs (AMD EPYC).", "r²SCAN+SOC single point with band energies (40 atoms, 24 k-points, with a search for the band edges over many further k-points): 18 s on 16 vCPUs (AMD EPYC).", "Together these used 28 vCPU-minutes.", "Of these, the runs added for a study of the band edges with spin–orbit coupling (methods run: r²SCAN, r²SCAN+SOC) used 15 vCPU-minutes.", "A calculation may also rest on runs that weren't added for it."]}}